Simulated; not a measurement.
{"series": "Ions by the loss of AsH3 from Ti(AsH3)X4, in the gas", "what_changes": "the ligand X", "about": "These values are gathered from the members' own records, and the series may have further members that aren't given here. A pair of members is compared in the methods that have both. The methods disagree on it if two put it in opposite orders, each by more than any stated margin, and it's otherwise too close to tell if one is within that margin. Signs are counted likewise. A percentage is null where the mean size is within the margin. Agreement between methods doesn't show that they're right.", "quantities": [{"quantity": "the threshold at 0 K of dissociative ionisation, in eV", "methods_and_checks": ["A threshold is the least energy that an electron has to bring for the parts at rest, with no barrier or resonance calculated, and a negative one means that the step gives out energy. Single points in PySCF, in a triple-zeta basis with diffuse functions (quadruple zeta for CCSD(T)), on ωB97X-D3(BJ) structures, with a shared spin–orbit shift and, unless the value is vertical, zero-point energy. A member may never have been made. Each ion has the lowest form that any start reached. Other isomers weren't searched for, and may lie lower. The check that follows covers only the members that are marked as within it. On 16 measured thresholds of dissociative ionisation (of halomethanes, three hydrides and three carbonyls), ωB97M-V is off by a mean of 0.25 eV (2.1%), which passes the limit of 3% that was set beforehand, as do its trends."], "members": [{"member": "e⁻ + TiF4(AsH3) → TiF4⁺ + AsH3 + 2 e⁻ (X = F)", "ωB97M-V": 14.49, "PBE0-D3(BJ)": 14.45, "r²SCAN-D4": 14.45, "B2GP-PLYP-D3(BJ)": 14.61, "CCSD(T)": 14.6}, {"member": "e⁻ + TiCl4(AsH3) → TiCl4⁺ + AsH3 + 2 e⁻ (X = Cl)", "ωB97M-V": 11.33, "PBE0-D3(BJ)": 11.26, "r²SCAN-D4": 11.13, "B2GP-PLYP-D3(BJ)": 11.45, "CCSD(T)": 11.4}, {"member": "e⁻ + Ti(OMe)4(AsH3) → Ti(OMe)4⁺ + AsH3 + 2 e⁻ (X = OMe, methoxo)", "ωB97M-V": 8.97, "PBE0-D3(BJ)": 8.8, "r²SCAN-D4": 8.66, "B2GP-PLYP-D3(BJ)": 8.98}], "agreement": {"margin": 0.05, "all methods": {"on_each_member's_sign": {"agree": 3, "disagree": 0}, "on_each_pair's_order": {"agree": 3, "disagree": 0}}, "PBE0-D3(BJ) against ωB97M-V": {"on_each_member's_sign": {"agree": 3, "disagree": 0}, "on_each_pair's_order": {"agree": 3, "disagree": 0}, "mean_difference": -0.0933, "mean_absolute_difference_as_percent_of_the_mean_size": 0.8, "mean_absolute_difference_in_changes_between_members_as_percent_of_their_mean_size": 2.4}, "r²SCAN-D4 against ωB97M-V": {"on_each_member's_sign": {"agree": 3, "disagree": 0}, "on_each_pair's_order": {"agree": 3, "disagree": 0}, "mean_difference": -0.183, "mean_absolute_difference_as_percent_of_the_mean_size": 1.6, "mean_absolute_difference_in_changes_between_members_as_percent_of_their_mean_size": 4.9}, "B2GP-PLYP-D3(BJ) against ωB97M-V": {"on_each_member's_sign": {"agree": 3, "disagree": 0}, "on_each_pair's_order": {"agree": 3, "disagree": 0}, "mean_difference": 0.0833, "mean_absolute_difference_as_percent_of_the_mean_size": 0.7, "mean_absolute_difference_in_changes_between_members_as_percent_of_their_mean_size": 2.0}, "CCSD(T) against ωB97M-V": {"on_each_member's_sign": {"agree": 2, "disagree": 0}, "on_each_pair's_order": {"agree": 1, "disagree": 0}, "mean_difference": 0.09, "mean_absolute_difference_as_percent_of_the_mean_size": 0.7, "mean_absolute_difference_in_changes_between_members_as_percent_of_their_mean_size": 1.3}}}, {"quantity": "the threshold at 0 K of dissociative attachment, with the electron on what remains, in eV", "methods_and_checks": ["A threshold is the least energy that an electron has to bring for the parts at rest, with no barrier or resonance calculated, and a negative one means that the step gives out energy. Single points in PySCF, in a triple-zeta basis with diffuse functions (quadruple zeta for CCSD(T)), on ωB97X-D3(BJ) structures, with a shared spin–orbit shift and, unless the value is vertical, zero-point energy. A member may never have been made. Each ion has the lowest form that any start reached. Other isomers weren't searched for, and may lie lower. Thresholds of attachment aren't checked against measurements."], "members": [{"member": "e⁻ + TiF4(AsH3) → TiF4⁻ + AsH3 (X = F)", "ωB97M-V": -1.65, "PBE0-D3(BJ)": -1.43, "r²SCAN-D4": -1.02, "B2GP-PLYP-D3(BJ)": -1.43, "CCSD(T)": -1.52}, {"member": "e⁻ + TiCl4(AsH3) → TiCl4⁻ + AsH3 (X = Cl)", "note": "ωB97M-V is 0.38 eV from CCSD(T) for this value, so the main value is unsure. CCSD(T) is unsure, since its triples move it by 0.76 eV for this value.", "ωB97M-V": -3.09, "PBE0-D3(BJ)": -2.72, "r²SCAN-D4": -2.42, "B2GP-PLYP-D3(BJ)": -2.48, "CCSD(T)": -2.71}, {"member": "e⁻ + Ti(OMe)4(AsH3) → Ti(OMe)4⁻ + AsH3 (X = OMe, methoxo)", "ωB97M-V": -0.38, "PBE0-D3(BJ)": -0.2, "r²SCAN-D4": 0.06, "B2GP-PLYP-D3(BJ)": 0.0}], "agreement": {"margin": 0.05, "all methods": {"on_each_member's_sign": {"agree": 2, "disagree": 1}, "on_each_pair's_order": {"agree": 3, "disagree": 0}}, "PBE0-D3(BJ) against ωB97M-V": {"on_each_member's_sign": {"agree": 3, "disagree": 0}, "on_each_pair's_order": {"agree": 3, "disagree": 0}, "mean_difference": 0.257, "mean_absolute_difference_as_percent_of_the_mean_size": 15.0, "mean_absolute_difference_in_changes_between_members_as_percent_of_their_mean_size": 7.0}, "r²SCAN-D4 against ωB97M-V": {"on_each_member's_sign": {"agree": 2, "disagree": 1}, "on_each_pair's_order": {"agree": 3, "disagree": 0}, "mean_difference": 0.58, "mean_absolute_difference_as_percent_of_the_mean_size": 34.0, "mean_absolute_difference_in_changes_between_members_as_percent_of_their_mean_size": 8.5}, "B2GP-PLYP-D3(BJ) against ωB97M-V": {"on_each_member's_sign": {"agree": 2, "disagree": 0, "too_close_to_tell": 1}, "on_each_pair's_order": {"agree": 3, "disagree": 0}, "mean_difference": 0.403, "mean_absolute_difference_as_percent_of_the_mean_size": 23.6, "mean_absolute_difference_in_changes_between_members_as_percent_of_their_mean_size": 14.4}, "CCSD(T) against ωB97M-V": {"on_each_member's_sign": {"agree": 2, "disagree": 0}, "on_each_pair's_order": {"agree": 1, "disagree": 0}, "mean_difference": 0.255, "mean_absolute_difference_as_percent_of_the_mean_size": 10.8, "mean_absolute_difference_in_changes_between_members_as_percent_of_their_mean_size": 17.4}}}]}